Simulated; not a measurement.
{"formula": "Y2MnTe4", "space_group": "Fd-3m", "property": "effective masses", "method": {"name": "r²SCAN+rVV10 without spin–orbit coupling or phonons, as the bare bands' conductivity masses, averaged over each edge's carriers at 300 K", "program": "The DFT code and BoltzTraP2 26.3.1", "known_error": "We have no test on magnets, whose masses depend strongly on the functional."}, "notes": ["The distance to the next band is the least at one k-point, among the states within 0.1 eV of the edge.", "The masses are averaged over magnetic domains.", "Spin–orbit coupling on its heavy atoms can change the masses markedly.", "The moments are held in their order, which a real crystal may have lost at 300 K. Another order, even of nearly the same energy, can halve or double a heavy mass.", "The remaining notes are on the crystal's structure and ground state.", "Without a U, the gap in r²SCAN+rVV10 of a compound with moments on an open d shell can be several times too narrow.", "With spin–orbit coupling a gap in r²SCAN+rVV10 is usually too narrow, so it needn't be nearer the real one than the gap without.", "r²SCAN+rVV10 can choose the wrong magnetic order, or give one to a crystal that really has none."], "caution": "The crystal's structure or ground state is in some doubt; see the notes after the results.", "structure": {"origin_choice": 2, "cell": {"a": 12.391}, "sites": [["Y", "16c", 0, 0, 0], ["Mn", "8b", 0.375, 0.375, 0.375], ["Te", "32e", 0.2476, 0.2476, 0.2476]], "relaxed_in": "r²SCAN+rVV10", "starting_structure": "a calculated one from the Alexandria database"}, "values": {"electron_mass_mₑ": 0.4, "electron_density_of_states_mass_mₑ": 0.38, "effective_density_of_conduction_states_at_300_K_per_cm3": 5.8e+18, "distance_to_the_next_conduction_band_of_its_spin_eV": 0.42, "hole_mass_mₑ": 0.72, "hole_density_of_states_mass_mₑ": 1.1, "effective_density_of_valence_states_at_300_K_per_cm3": 2.7e+19, "distance_to_the_next_valence_band_of_its_spin_eV": 0.0}, "ground_state": {"method": "r²SCAN+rVV10", "program": "dft", "energy_above_hull_meV_per_atom": 28, "magnetic_order": "antiferromagnetic"}, "notes_on_the_results": {"notes": ["The magnetic cell is twice as large as the crystal's primitive cell. That folds the bands, so the next band can be the same one, brought from another wavevector.", "The remaining notes are on the crystal's structure and ground state.", "The ground state's band edges weren't searched for again with spin–orbit coupling, so its gap with that may be too wide."]}, "run_times": {"this_property": ["r²SCAN+rVV10 single point with band energies, 6 runs (28 atoms, 64 k-points, spin-polarised): from 98 s (bands at 22 k-points) to 4.3 min (bands at 320 k-points) on 16 vCPUs (AMD EPYC), summing to 21 min.", "BoltzTraP2, band interpolation and Boltzmann transport (28 atoms, 12 bands, 560 irreducible k-points): 6 s on 4 vCPUs (Intel Xeon).", "Together these used 5.5 vCPU-hours."]}}